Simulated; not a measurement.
{"formula": "K2Se", "space_group": "Fm-3m", "property": "relaxed structure and ground state", "method": {"name": "vdW-DF-cx", "program": "VASP 6.6.1", "in_general": "The crystal is relaxed with density functional theory in VASP, a plane-wave PAW code, using vdW-DF-cx, a nonlocal van der Waals functional, with spin. DFT starts from a learned potential's guess (PET-MAD or PET-OMat) where that lies near the starting structure, and from the starting structure too where the guess goes far. A few collinear magnetic orders are tried wherever a moment survives, and the relaxation keeps the starting symmetry unless such an order lowers it. All this is at 0 K, for perfectly ordered crystals, without zero-point energy, spin–orbit coupling or a Hubbard U. VASP gives the energies, forces and stresses, and our own optimiser moves the atoms and the cell, with the stress corrected for the finite cutoff."}, "structure": {"cell": {"a": 7.655}, "sites": [["K", "8c", 0.25, 0.25, 0.25], ["Se", "4a", 0, 0, 0]], "relaxed_in": "vdW-DF-cx", "starting_structure": "a measured one from the Crystallography Open Database", "before_relaxation": {"space_group": "Fm-3m", "cell": {"a": 7.676}, "sites": [["K", "8c", 0.25, 0.25, 0.25], ["Se", "4a", 0, 0, 0]]}}, "values": {"volume_Å3_per_atom": 37.39, "density_g_per_cm3": 2.33, "formation_energy_eV_per_atom": -1.121, "band_gap_eV": 2.17, "least_direct_gap_eV": 2.31, "magnetic_order": "none"}, "measured": ["Measured at an unlisted temperature: a = 7.676 Å (Zintl et al., Zeitschrift für Elektrochemie und angewandte physikalische Chemie 40, 588, 1934; COD 1011376). Cells that old were often given in kX units, and so may be 0.2% too short. The relaxed volume is 0.8% smaller."], "notes_on_the_results": {"notes": ["Relaxed K₂Se: space group Fm-3m, 3 atoms in the primitive cell, 37.39 Å³ per atom, 2.33 g/cm³", "Neighbours: K has 4 Se at 3.31 Å [KSe₄ tetrahedron]. Se has 8 K at 3.31 Å [SeK₈ cube]. The shortest K–K distance is 3.83 Å.", "Formation energy: −1.121 eV per atom, from bcc K (space group Im-3m) and trigonal Se (space group P3_121).", "Magnetism: no moments survive from a start with parallel spins.", "Band gap (vdW-DF-cx): 2.17 eV, indirect, from X to Γ. The least direct gap is 2.31 eV, at Γ."]}, "run_times": {"this_calculation": ["VASP, vdW-DF-cx single point (3 atoms, 4×4×4 k-mesh, spin-polarised, light settings): 35 s on 16 vCPUs (AMD EPYC).", "The learned potential PET-OMat, finite-difference Hessian to precondition DFT's relaxation, 2 runs (3 atoms): 8 to 12 s each on 4 vCPUs (AMD EPYC).", "VASP, vdW-DF-cx relaxation, 2 runs (3 atoms, 3 steps): 18 s (4×4×4 k-mesh) and 20 s (6×6×6 k-mesh) on 16 vCPUs (AMD EPYC).", "VASP, vdW-DF-cx single point with band energies (3 atoms, 5×5×5 k-mesh, bands at 41 k-points): 30 s on 16 vCPUs (AMD EPYC).", "Together these used 29 vCPU-minutes."]}}